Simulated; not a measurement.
{"material": "amorphous C₉₁H₉ at 3.464 g/cm³", "nominal_atomic_percent": {"C": 91.0, "H": 9.0}, "how_its_cells_were_made": "Learned potentials (NEPs) cooled 6 melts of about 110 atoms (starting temperature 4000 K) at 35 to 140 K/ps, at the stated density. Of several coolings of each, the amorphous one of lowest energy was annealed by the learned potential PET-MAD. The amorphous ones were 6 from NEP89. VASP, in r²SCAN+rVV10 without spin, then relaxed each glass's atoms at 0 K. Springs hindered gas molecules from forming while it was hot. The density is an input. So fast a quench leaves far more dangling bonds than a real film has, and the composition may really crystallise or unmix.", "cell": "Number 4 of 6. One cell's values scatter about the glass's.", "atoms_in_the_cell": {"C": 100, "H": 10}, "structure": {"method": "A learned potential's quench, last relaxed in r²SCAN+rVV10 by our DFT code.", "cubic_cell_side_angstrom": 8.342, "positions_angstrom": {"C": [[1.16, 7.38, 3.27], [3.78, 7.29, 7.3], [5.67, 5.16, 4.07], [7.29, 2.07, 7.45], [1.46, 2.98, 7.21], [5.74, 1.96, 7.49], [7.05, 6.87, 3.73], [1.29, 0.84, 5.83], [0.2, 4.21, 0.61], [3.04, 5.12, 3.48], [8.17, 7.58, 2.74], [5.07, 7.44, 2.48], [3.84, 3.78, 3.05], [1.51, 6.48, 7.68], [3.23, 4.87, 7.27], [4.96, 7.57, 5.1], [7.6, 2.57, 6.09], [7.92, 3.99, 3.52], [7.45, 0.14, 0.58], [3.41, 1.34, 7.11], [1.34, 2.72, 2.55], [4.91, 6.02, 5.09], [6.25, 8.01, 4.37], [6.8, 1.76, 5.14], [5.29, 5.55, 6.42], [2.15, 0.43, 6.92], [1.6, 5.17, 3.94], [1.87, 1.0, 0.99], [0.2, 6.66, 5.66], [7.04, 3.96, 5.88], [5.09, 1.51, 2.7], [2.11, 5.18, 8.15], [2.41, 4.68, 1.21], [0.98, 4.38, 7.68], [5.9, 0.3, 3.0], [2.43, 7.23, 2.42], [2.36, 7.87, 1.13], [3.7, 7.91, 0.37], [2.99, 5.79, 2.18], [0.91, 1.47, 1.92], [6.03, 6.1, 2.96], [5.6, 4.05, 6.23], [4.82, 1.19, 6.48], [3.9, 1.05, 0.16], [4.22, 5.88, 7.41], [0.62, 4.85, 2.93], [0.76, 2.33, 6.05], [5.3, 1.85, 5.26], [7.35, 0.45, 5.06], [2.99, 2.72, 6.93], [3.12, 1.78, 1.11], [2.61, 2.37, 4.6], [6.6, 5.17, 1.89], [6.32, 4.13, 8.28], [2.67, 6.92, 5.19], [4.97, 3.83, 3.93], [5.12, 6.01, 0.26], [6.04, 7.72, 7.29], [5.99, 8.32, 0.34], [7.35, 0.63, 2.8], [1.21, 0.5, 8.08], [6.98, 3.78, 2.48], [1.16, 4.05, 1.79], [5.31, 1.34, 0.37], [7.4, 3.22, 0.26], [4.83, 3.25, 5.25], [4.59, 3.66, 1.63], [2.89, 4.6, 5.76], [6.98, 2.61, 1.53], [8.11, 0.71, 7.67], [8.22, 7.24, 1.18], [1.36, 6.63, 4.54], [7.7, 1.51, 3.96], [1.29, 2.96, 4.87], [3.4, 3.41, 0.84], [1.18, 7.46, 0.37], [3.39, 3.19, 5.58], [4.98, 7.37, 0.99], [1.51, 4.38, 5.14], [3.6, 8.01, 3.05], [7.71, 5.71, 0.91], [5.31, 3.4, 7.48], [3.79, 3.59, 7.78], [3.63, 1.34, 2.55], [4.88, 8.04, 6.51], [0.05, 8.29, 5.98], [7.54, 6.11, 4.8], [0.31, 5.82, 7.04], [3.47, 8.05, 4.55], [2.47, 7.3, 6.69], [7.13, 4.73, 4.61], [3.48, 5.67, 4.88], [0.36, 2.72, 3.76], [5.53, 4.78, 1.0], [2.37, 0.89, 4.74], [7.32, 5.66, 7.86], [2.88, 2.57, 3.18], [6.14, 6.29, 7.46], [7.78, 1.3, 1.62], [5.52, 2.29, 1.57]], "H": [[3.98, 5.94, 1.83], [6.08, 3.45, 3.13], [1.83, 0.63, 3.85], [6.85, 8.08, 6.75], [1.26, 2.44, 8.12], [1.04, 0.79, 2.74], [0.23, 5.76, 2.56], [4.84, 1.48, 4.37], [7.54, 4.54, 6.58], [0.68, 4.69, 5.69]]}}, "density": {"method": "It's an input.", "g_per_cm3": 3.46}, "pressure": {"method": "The static pressure at that density, in r²SCAN+rVV10 by our DFT code.", "known_error": "It was within 1.5 GPa of VASP's in 19 films. It depends on the quench, and isn't a prediction of a deposited film's stress.", "caution": "Some of these results are doubtful; see the notes after them.", "gpa": 34.7, "notes_on_the_results": {"caution": ["At this density the quenched network is strongly compressed, so the values below aren't those of a film that is free of stress."]}}, "thermal_conductivity": {"method": "Calculated by the harmonic theory of Allen and Feldman, in r²SCAN+rVV10 without spin, by our plane-wave PAW DFT code. That relaxed the cell's atoms again at its volume, to 0.003 eV/Å, and found its force constants by perturbation theory, at 500 eV and the k-point (¼, ¼, ¼). They were interpolated to 4×4×4 wavevectors. The long-ranged forces of the Born charges are left out in this cell, where the filled and empty levels at that k-point, which may be a defect's, lie within 0.5 eV, and the levels there are smeared by 0.05 eV. A mode's diffusivity sums its couplings to the others by the heat flux, and we gave that sum's delta function a Gaussian's standard deviation of 3.1 meV, which is four spacings of the lower half of the modes. The modes have Bose–Einstein statistics, and the structure is frozen at every temperature. Anharmonicity, the long free paths of sound waves, any electrons' heat and a film's interfaces are left out.", "known_error": "It failed its check, and can read far too low. For 17 films of silicon nitride, silicon and carbon at room temperature, it gave a median 0.7 of the measured value, and 0.4 to 1.0 for eight in ten. It told them apart no better than one constant does. Hydrogenated silicon came out at a third of the measured value, and a bulk diamond-like carbon at under a tenth. Three carbon films read 0.8 to 1.5 at room temperature, and 0.4 to 0.9 at 100 K.", "cautions": ["Some of these results are doubtful; see the notes after them."], "at_300_k_w_per_m_k": 2.74, "along_x_y_and_z_at_300_k_w_per_m_k": [2.8, 2.73, 2.69], "by_temperature_w_per_m_k": {"100 K": 0.521, "150 K": 1.09, "200 K": 1.69, "250 K": 2.25, "300 K": 2.74, "400 K": 3.51, "500 K": 4.03, "600 K": 4.38}, "notes_on_the_results": {"cautions": ["In this cell, halving or doubling the Gaussian changes the value at 300 K by 28%.", "In this cell, halving or doubling the Gaussian changes the value at 100 K by 67%."]}}, "run_times": ["r²SCAN+rVV10 relaxation, perturbation theory and Allen–Feldman sums in our DFT code (110 atoms): 304 s on 16 vCPUs (AMD EPYC)."]}